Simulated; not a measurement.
{"material": "amorphous SiO₂/largely crystalline HfO₂ with an oxide layer of Ho", "family": "dipole layers between amorphous silica and largely crystalline hafnia", "design": {"dopant": "Ho", "codopant": null, "share": 50}, "added_cations_1e14_per_cm2": {"Ho": 7.26}, "method": "Learned potentials made this structure. NEP89 quenched the two films, and PET-MAD relaxed them, and then, with every mass set to 25 u, melted the middle of the stack at 5000 K, held it at 3200 K for 4.5 ps, cooled it to 1400 K in 9 ps and then to 100 K, and relaxed it. r²SCAN in our DFT code at 500 eV (PAW, Γ point, dipole correction) then relaxed it for up to 12 steps, towards 0.12 eV/Å. Atoms tagged 0 stayed where the potentials put them, and those tagged 2 moved as one body. The undoped stacks' and crystalline oxides' values were calculated beforehand in our DFT code, with the same PAW files. A threshold shift is the vacuum step of a blank, which is the same stack with a layer of HfO₂, less this stack's. The learned potential is poor for open 4f shells, so it melted Y in place of Ho, and only the DFT relaxation tells the two apart. There Ho is trivalent, with its 4f electrons held in the core, so their levels are left out of the gap.", "check_against_measurements": "This method missed its check: for six elements, differences between mean shifts were 0.32 V off, where 0.25 was allowed and predicting no change gives 0.44. That supports a large change's direction, and not its size. The other quantities are unchecked. No measured shift was compared for Ho.", "limits": "There is no silicon channel, gate metal or fixed charge, and the layer was put at the interface by hand. The potentials have no explicit long-range electrostatics. PET-MAD's energies favour large dipoles more than r²SCAN's do, so it probably exaggerates differences between layers. The slab's free faces can set its gap. The melt's height is fixed by an assumed volume for each oxide, which the added thickness mostly repeats.", "note": "This is one small glass. Its step scatters from glass to glass by 0.6 to 1.2 V, depending on the layer, so only the mean of many is a prediction. A state's shares are as our DFT code divides it among the atoms, and another division would give other shares.", "caution": "Some of these results are doubtful; see the notes after them.", "zero_of_the_shifts": "The blank only adds HfO₂ to HfO₂, which should shift nothing, yet its vacuum step lies 0.26 ± 0.05 V from that of the stack with no layer, for an unknown cause. So the zero of these shifts is unsure by about that much, and those from the blank were mostly more negative than the measured ones.", "threshold_shift_of_all_cells_V": {"mean": -0.288, "standard_error": 0.065, "cells": 128, "mean_from_the_stack_with_no_layer": -0.023}, "r2SCAN": {"vacuum_step_hafnia_less_silica_eV": -0.839, "slab_gap_eV": 4.498, "highest_filled_state_shares": {"Si": 0.01, "O": 0.96, "Hf": 0.02, "Ho": 0.01}, "lowest_empty_state_shares": {"Si": 0.0, "O": 0.4, "Hf": 0.6, "Ho": 0.0}, "threshold_shift_V": -0.994, "largest_force_left_eV_per_angstrom": 0.106, "dopants": {"Ho": {"effective_coordination_number": 5.17, "oxygen_bond_angstrom": 2.26, "share_of_its_oxygens_on_Si": 0.66, "share_of_its_oxygens_on_Hf": 0.38}}, "Si_O_Si_bridges": 39, "oxygens_on_one_Si": 19, "O_O_bonds": 0}, "structure_from_the_learned_potentials": {"cell_angstrom": [10.5, 10.5, 29.0], "elements": "Si O O O O Si O Si O O O O O O O O Si O O O O Si Si O Si Si Si Si O O O O O O O O O Si O O O Si Si O O O Si O Si Si Si Si O O Si O O O O O O O Si Si O O Si Si O Si O O Hf O O O Hf O O Hf O Hf Hf Hf O O O Hf Hf Hf O O O O O O O O O O O Hf O Hf Hf O O O Hf Hf O Hf O Hf O O O O O Hf Hf O O O O O Hf O O O O Hf Hf O Hf O O O O O O O Hf Hf Ho Ho O Ho O O Ho O Ho O O O O Ho Ho Ho O O O O", "tags": "11111001100110100000000001110111011111111100100110011011011010110000000121211111112121121212121212212222112111111121222221222111221221112222122211111111111111111111", "positions_angstrom": [[0.112, 1.958, 10.934], [6.233, 5.935, 13.611], [7.97, 0.415, 13.04], [2.056, 7.103, 11.799], [2.299, 9.999, 12.253], [8.188, 0.898, 6.707], [1.486, 5.811, 5.058], [2.784, 0.662, 11.199], [6.263, 7.067, 11.294], [5.612, 6.841, 7.054], [10.018, 4.666, 8.317], [4.831, 3.779, 13.584], [2.959, 4.455, 11.695], [2.063, 1.444, 7.678], [4.793, 8.392, 13.034], [3.98, 1.221, 5.729], [5.26, 0.381, 6.3], [0.76, 6.857, 7.373], [5.217, 0.581, 7.901], [10.128, 4.132, 5.811], [8.543, 2.496, 7.034], [6.962, 6.324, 7.853], [1.515, 7.2, 5.967], [6.756, 0.891, 5.895], [4.861, 9.972, 9.009], [2.622, 5.865, 10.913], [3.439, 3.27, 12.718], [0.651, 6.808, 16.226], [9.312, 0.175, 5.733], [4.137, 0.144, 10.326], [9.101, 9.005, 10.051], [5.841, 4.504, 11.37], [3.102, 7.544, 6.181], [10.152, 0.453, 14.376], [10.184, 0.552, 11.641], [1.731, 1.996, 11.159], [6.323, 9.485, 9.672], [9.23, 3.915, 13.021], [1.712, 10.36, 9.818], [10.416, 1.688, 9.321], [6.437, 5.522, 9.137], [4.779, 7.581, 16.71], [1.259, 4.335, 5.771], [4.125, 8.691, 8.316], [1.534, 5.703, 9.684], [7.865, 5.227, 6.988], [2.407, 1.551, 6.048], [7.268, 8.347, 13.427], [6.096, 7.416, 12.881], [0.943, 5.465, 8.194], [9.067, 4.085, 7.066], [7.856, 9.152, 9.06], [3.849, 1.735, 12.214], [0.387, 9.993, 7.597], [9.517, 10.431, 12.99], [7.976, 9.682, 16.294], [1.448, 0.438, 5.352], [9.353, 5.516, 12.958], [3.759, 7.376, 18.044], [7.754, 7.709, 8.286], [9.804, 3.172, 11.628], [8.077, 10.421, 8.052], [5.616, 5.836, 10.468], [6.202, 4.437, 12.942], [0.643, 8.482, 5.414], [5.111, 9.277, 5.976], [0.287, 9.986, 5.974], [4.492, 8.036, 6.859], [2.027, 2.975, 5.314], [0.948, 0.635, 8.598], [1.867, 4.512, 7.274], [2.411, 3.352, 13.959], [8.417, 9.617, 22.404], [0.953, 4.371, 18.336], [4.536, 9.61, 23.89], [5.919, 2.475, 19.967], [10.074, 0.707, 19.873], [6.255, 4.299, 18.281], [8.737, 0.857, 18.373], [2.131, 6.024, 18.587], [5.902, 9.415, 19.421], [4.62, 7.915, 19.872], [0.582, 0.856, 23.5], [4.496, 0.606, 16.333], [7.302, 0.868, 22.12], [8.666, 6.04, 20.288], [4.979, 9.169, 16.588], [5.834, 0.863, 23.514], [7.382, 6.052, 18.564], [3.174, 6.101, 22.409], [3.541, 9.583, 20.351], [1.727, 9.603, 23.928], [5.911, 6.251, 19.902], [4.536, 6.105, 23.891], [3.379, 6.076, 20.259], [1.728, 6.101, 23.928], [0.861, 2.218, 16.793], [6.981, 6.117, 23.942], [1.731, 2.602, 23.927], [0.7, 6.212, 20.032], [4.586, 4.361, 21.926], [0.584, 7.854, 23.505], [4.582, 0.858, 21.928], [0.583, 4.354, 23.504], [2.279, 2.607, 18.271], [3.417, 2.679, 20.159], [4.539, 2.613, 23.883], [9.669, 6.148, 15.975], [7.444, 2.618, 18.506], [10.012, 7.916, 19.753], [8.794, 4.481, 18.303], [4.756, 0.752, 19.722], [4.03, 6.889, 15.442], [10.08, 4.36, 19.867], [9.829, 0.868, 21.917], [3.499, 4.408, 18.114], [9.834, 7.862, 21.921], [4.586, 7.853, 21.932], [9.786, 9.617, 23.875], [5.833, 4.363, 23.516], [8.419, 6.117, 22.409], [6.128, 0.984, 17.852], [7.304, 7.865, 22.124], [6.982, 2.614, 23.936], [6.979, 9.615, 23.933], [0.603, 9.57, 19.572], [4.834, 4.283, 19.77], [8.623, 9.586, 20.287], [2.055, 0.853, 22.113], [9.788, 6.112, 23.882], [8.688, 2.714, 20.242], [8.417, 2.618, 22.405], [3.172, 9.604, 22.411], [0.788, 7.401, 17.741], [7.572, 9.701, 18.184], [3.439, 0.854, 18.225], [9.831, 4.365, 21.92], [2.06, 7.852, 22.119], [7.304, 4.37, 22.125], [2.056, 4.353, 22.114], [0.752, 2.311, 19.652], [9.79, 2.613, 23.877], [5.835, 7.861, 23.518], [3.172, 2.605, 22.406], [1.535, 1.544, 14.899], [9.125, 7.295, 14.118], [9.939, 8.867, 12.806], [9.952, 3.922, 16.443], [5.826, 0.848, 14.784], [3.0, 10.388, 15.085], [5.872, 10.416, 12.9], [0.858, 7.782, 14.954], [2.747, 8.492, 13.933], [9.919, 3.231, 14.311], [6.193, 6.902, 17.123], [7.564, 3.604, 13.171], [4.062, 6.174, 10.194], [8.049, 1.036, 15.315], [0.569, 8.776, 10.944], [3.576, 4.538, 15.636], [8.484, 7.836, 18.385], [3.484, 2.45, 16.255], [8.07, 2.777, 16.545], [1.736, 5.565, 16.244]]}, "structure_after_r2SCAN": {"cell_angstrom": [10.5, 10.5, 29.0], "elements": "Si O O O O Si O Si O O O O O O O O Si O O O O Si Si O Si Si Si Si O O O O O O O O O Si O O O Si Si O O O Si O Si Si Si Si O O Si O O O O O O O Si Si O O Si Si O Si O O Hf O O O Hf O O Hf O Hf Hf Hf O O O Hf Hf Hf O O O O O O O O O O O Hf O Hf Hf O O O Hf Hf O Hf O Hf O O O O O Hf Hf O O O O O Hf O O O O Hf Hf O Hf O O O O O O O Hf Hf Ho Ho O Ho O O Ho O Ho O O O O Ho Ho Ho O O O O", "tags": "11111001100110100000000001110111011111111100100110011011011010110000000121211111112121121212121212212222112111111121222221222111221221112222122211111111111111111111", "positions_angstrom": [[-0.027, 1.927, 10.9], [6.091, 5.757, 13.507], [7.637, 0.192, 12.751], [1.99, 6.989, 11.83], [2.134, 9.912, 12.205], [8.188, 0.898, 6.707], [1.486, 5.811, 5.058], [2.646, 0.553, 11.148], [6.2, 6.923, 11.192], [5.612, 6.841, 7.054], [10.018, 4.666, 8.317], [4.69, 3.57, 13.474], [2.839, 4.355, 11.657], [2.063, 1.444, 7.678], [4.583, 8.102, 12.87], [3.98, 1.221, 5.729], [5.26, 0.381, 6.3], [0.76, 6.857, 7.373], [5.217, 0.581, 7.901], [10.128, 4.132, 5.811], [8.543, 2.496, 7.034], [6.962, 6.324, 7.853], [1.515, 7.2, 5.967], [6.756, 0.891, 5.895], [4.861, 9.972, 9.009], [2.559, 5.781, 10.906], [3.302, 3.09, 12.585], [0.365, 6.184, 16.016], [9.312, 0.175, 5.733], [4.094, -0.024, 10.355], [9.124, 9.012, 10.021], [5.687, 4.354, 11.266], [3.102, 7.544, 6.181], [9.66, 0.249, 14.306], [10.04, 0.54, 11.649], [1.593, 1.92, 11.181], [6.328, 9.501, 9.691], [9.072, 3.878, 12.836], [1.688, 10.328, 9.8], [10.375, 1.644, 9.28], [6.386, 5.448, 9.063], [4.404, 6.905, 16.413], [1.259, 4.335, 5.771], [4.125, 8.691, 8.316], [1.467, 5.706, 9.689], [7.865, 5.227, 6.988], [2.407, 1.551, 6.048], [7.061, 8.227, 13.285], [5.948, 7.222, 12.777], [0.943, 5.465, 8.194], [9.067, 4.085, 7.066], [7.868, 9.152, 9.061], [3.763, 1.602, 12.032], [0.387, 9.993, 7.597], [9.197, 10.287, 12.829], [7.845, 8.694, 15.939], [1.448, 0.438, 5.352], [9.1, 5.48, 12.848], [3.392, 6.644, 17.732], [7.754, 7.709, 8.286], [9.625, 3.193, 11.396], [8.077, 10.421, 8.052], [5.531, 5.704, 10.384], [6.058, 4.262, 12.841], [0.643, 8.482, 5.414], [5.111, 9.277, 5.976], [0.287, 9.986, 5.974], [4.492, 8.036, 6.859], [2.027, 2.975, 5.314], [0.948, 0.635, 8.598], [1.867, 4.512, 7.274], [2.266, 2.994, 13.807], [8.056, 8.792, 22.069], [0.621, 3.613, 18.055], [4.175, 8.785, 23.555], [5.566, 1.606, 19.512], [9.707, -0.082, 19.536], [5.908, 3.514, 17.924], [8.427, 0.032, 17.969], [1.768, 5.266, 18.334], [5.536, 8.647, 18.982], [4.325, 7.089, 19.542], [0.221, 0.03, 23.166], [4.123, -0.016, 15.973], [6.941, 0.043, 21.785], [8.299, 5.208, 19.965], [4.45, 8.471, 16.096], [5.472, 0.038, 23.179], [7.05, 5.253, 18.264], [2.813, 5.276, 22.074], [3.214, 8.748, 20.016], [1.366, 8.778, 23.593], [5.579, 5.42, 19.605], [4.175, 5.28, 23.556], [3.056, 5.296, 19.946], [1.367, 5.275, 23.593], [0.581, 1.627, 16.41], [6.62, 5.292, 23.607], [1.37, 1.777, 23.592], [0.342, 5.39, 19.786], [4.225, 3.536, 21.591], [0.223, 7.029, 23.17], [4.221, 0.033, 21.594], [0.222, 3.528, 23.169], [1.942, 1.867, 17.912], [3.071, 1.885, 19.854], [4.178, 1.788, 23.548], [9.388, 5.569, 15.737], [7.133, 1.817, 18.099], [9.704, 7.111, 19.444], [8.447, 3.69, 17.978], [4.368, -0.088, 19.419], [3.718, 6.187, 15.123], [9.726, 3.541, 19.539], [9.468, 0.042, 21.582], [3.164, 3.664, 17.844], [9.472, 7.037, 21.586], [4.225, 7.028, 21.597], [9.425, 8.792, 23.54], [5.472, 3.538, 23.181], [8.058, 5.292, 22.074], [5.954, 0.17, 17.244], [6.943, 7.04, 21.789], [6.621, 1.789, 23.601], [6.618, 8.789, 23.598], [0.258, 8.788, 19.353], [4.499, 3.455, 19.445], [8.243, 8.792, 19.92], [1.694, 0.028, 21.778], [9.426, 5.286, 23.548], [8.327, 1.877, 19.888], [8.056, 1.792, 22.07], [2.811, 8.779, 22.076], [0.45, 6.7, 17.578], [7.294, 8.848, 17.837], [3.139, 0.114, 17.897], [9.47, 3.54, 21.585], [1.699, 7.027, 21.784], [6.943, 3.545, 21.79], [1.695, 3.528, 21.779], [0.392, 1.502, 19.28], [9.429, 1.788, 23.542], [5.474, 7.035, 23.183], [2.811, 1.78, 22.071], [1.245, 1.095, 14.489], [8.856, 7.201, 14.174], [9.739, 8.74, 12.718], [9.637, 3.276, 16.105], [5.404, 0.253, 14.416], [2.518, 9.89, 14.886], [5.59, 10.112, 12.42], [0.641, 7.281, 14.863], [2.618, 7.963, 13.919], [9.887, 3.093, 13.979], [5.829, 6.313, 16.926], [7.435, 3.464, 13.033], [3.974, 6.069, 10.141], [7.512, 0.209, 15.161], [0.528, 8.694, 11.009], [3.328, 3.95, 15.495], [8.169, 6.999, 18.097], [3.175, 1.81, 16.0], [7.804, 2.049, 16.172], [1.465, 4.961, 16.072]]}, "notes_on_the_results": {"known_limit": "Where our DFT code holds a lanthanide's 4f shell in the core, it uses pslibrary's PAW files with an added f projector. That projector was set by agreement with VASP, so a repeat in VASP isn't wholly independent. "}, "run_times": ["melt and quench of 2 cells with the learned potential PET-MAD, 64 runs (164 atoms): 2,412 to 5,199 s each on 4 vCPUs (AMD EPYC, Intel Xeon).", "r²SCAN relaxation in our DFT code, 128 runs (164 atoms): 117 to 1,041 s each on 16 vCPUs (AMD EPYC, Intel Xeon).", "HSE06 single point in our DFT code, 4 runs (164 atoms): 493 to 879 s each on 16 vCPUs (AMD EPYC, Intel Xeon)."]}